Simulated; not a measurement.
{"formula": "Ca2CoC", "space_group": "I-42d", "property": "magnetic ordering temperature, exchange couplings and magnons", "method": {"name": "r²SCAN linear response, with a classical Monte Carlo", "program": "The DFT code and UppASD 6.0.2"}, "notes": ["The spins are turned slightly, with all the electrons free to relax, and the energy is mapped on E = −Σ J e·e over pairs of unit vectors, so a positive J favours parallel spins.", "The response is on a k-mesh of 288 points, with 172 empty bands and a smearing of 0.1 eV.", "The model leaves out anisotropy, which can hold a collinear order against a small gain.", "The Curie–Weiss temperature is much rougher than an ordering temperature, and can have the wrong sign where couplings compete.", "A coupling's neighbours are the number of such pairs that an atom of its first site has, on average.", "The remaining notes are on the crystal's structure and ground state.", "r²SCAN puts the magnetic metals Cr, Fe and Co too low in energy beside many of their compounds, so one that has been made can seem unstable, most of all where that element is among its competing phases.", "r²SCAN can give a metal moments that are too large, or that the real one lacks, and can choose the wrong order."], "caution": "Some of these results are doubtful; see the notes after them.", "values": {"neel_temperature_K": null, "mean_field_temperature_K": null, "curie_weiss_temperature_K": -698, "model_keeps_the_order": false, "magnon_bandwidth_meV": null, "mean_spins_with_what_they_induce_μB": {"Co": 0.81}, "chief_couplings": [{"pair": "Co–Co", "distance_Å": 3.62, "neighbours": 2, "spins": "opposed", "J_meV": -86.7}, {"pair": "Co–Co", "distance_Å": 5.05, "neighbours": 1, "spins": "opposed", "J_meV": -6.6}, {"pair": "Co–Co", "distance_Å": 5.05, "neighbours": 2, "spins": "parallel", "J_meV": -2.3}, {"pair": "Co–Co", "distance_Å": 5.05, "neighbours": 1, "spins": "parallel", "J_meV": -0.3}, {"pair": "Co–Co", "distance_Å": 5.66, "neighbours": 1, "spins": "opposed", "J_meV": -3.6}, {"pair": "Co–Co", "distance_Å": 5.66, "neighbours": 1, "spins": "parallel", "J_meV": 1.7}, {"pair": "Co–Co", "distance_Å": 5.66, "neighbours": 2, "spins": "opposed", "J_meV": -0.5}, {"pair": "Co–Co", "distance_Å": 6.72, "neighbours": 1, "spins": "opposed", "J_meV": -4.7}, {"pair": "Co–Co", "distance_Å": 6.72, "neighbours": 3, "spins": "67% opposed", "J_meV": -2.1}, {"pair": "Co–Co", "distance_Å": 7.23, "neighbours": 2, "spins": "parallel", "J_meV": 7.4}, {"pair": "Co–Co", "distance_Å": 7.26, "neighbours": 4, "spins": "opposed", "J_meV": -1.3}, {"pair": "Co–Co", "distance_Å": 7.26, "neighbours": 4, "spins": "parallel", "J_meV": 0.8}]}, "structure": {"cell": {"a": 9.94, "c": 3.616}, "sites": [["Ca", "8d", 0.4521, 0.25, 0.125], ["Co", "4a", 0, 0, 0], ["C", "4b", 0, 0, 0.5]], "relaxed_in": "r²SCAN", "starting_structure": "a calculated one from the Alexandria database"}, "ground_state": {"method": "r²SCAN", "program": "dft", "energy_above_hull_meV_per_atom": 84, "magnetic_order": "antiferromagnetic"}, "notes_on_the_results": {"notes": ["With all its spins parallel, the crystal lies 90 meV per spin above this order in r²SCAN, which is far less than in the model. So its spins don't follow the model, and none of these values can be relied on.", "In this calculation it is a metal.", "All of one atom's couplings add up to: Co +229 meV. In such a sum each counts as positive where it favours this order. The model fades them out between 7 and 14 Å, and each sum is of the faded ones, though the chief couplings are given whole. Pairs that the crystal's symmetry relates have different couplings in this order, which no Heisenberg model on a rigid lattice would give. One cause may be that the order strains the cell, so that the pairs' lengths differ from those listed by up to 0.05 Å. The couplings are therefore averaged for all but the magnons, and then add up to: Co +196 meV. In the model, parallel spins lie 188 meV per spin above this order, with the structure held.", "Cooled in UppASD, the model ends in a spiral or canted state, 1.9 meV per spin below this order. That gain is 1.9% of the cooled state's energy. In that state the Co–Co pairs at 5.05 Å that are opposed in this order have a mean cosine of +0.71, and the Co–Co pairs at 6.72 Å that are parallel in this order have a mean cosine of −0.71.", "In a classical Monte Carlo (UppASD) the cooled state orders at 204 K, against 772 K in mean field. Since that state isn't the collinear order that was calculated, neither of its temperatures is given as a value. Moments this small change their size as they turn, which the model leaves out, so the temperatures may be wrong by a factor of two or more.", "The remaining notes are on the crystal's structure and ground state.", "In its magnetic order, a distortion strains the crystal by up to 0.8% and shifts atoms by up to 0.04 Å, which is averaged out in the structure that is given."]}, "run_times": {"this_property": ["r²SCAN single point (16 atoms, 48 k-points, spin-polarised, light settings): 13 s on 16 vCPUs (AMD EPYC).", "r²SCAN single point with exchange couplings (16 atoms, 288 k-points, spin-polarised): 75 min on 16 vCPUs (AMD EPYC).", "UppASD, classical Heisenberg Monte Carlo temperature scan with the model's ground state and spin waves (4 spins and 236 couplings per cell, supercells of some thousands of spins): 1.8 min on 16 vCPUs (AMD EPYC).", "Together these used 21 vCPU-hours."]}}